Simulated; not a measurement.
{"formula": "MnPS3", "space_group": "P-31m", "property": "orbital make-up of the electronic states", "method": {"name": "r²SCAN+rVV10, with Löwdin's projections of the states", "program": "our DFT code", "known_error": "In our tests on 61 crystals, our DFT code and VASP agreed within 0.05 eV on a centre and 1 point on a share nine times in ten, but another choice of orbitals often changes a share by 10 to 60% of itself, and typically moves a centre by 0.1 eV, or by 0.3 for an early metal's d and 0.7 for a metal's p."}, "notes": ["Our DFT code projects the states on free atoms' orbitals, made orthogonal by Löwdin's method, and our own script averages over energy, so counts and shares are approximate.", "A shell's centre is the mean energy of the middle 80% of its filled states, over all its element's atoms, and its marks are the means around their 10% and 90% points. Its count includes its share of the bonds, so a formally empty shell has one too.", "Energies are from the valence-band top, and states are counted down to −12 eV, or −17 for P 3p and S 3p. A shell may have gaps between its marks, so its centre is a mean and needn't be a level. Weight in a distant band can pull a mark far out, and the centre too.", "The shares of the highest filled and the lowest empty state are means over any states that are degenerate with them. Those within 0.3 eV can differ, since a flatter band nearby can outweigh that state.", "The rest of the states lies in shells that aren't named, such as most elements' outer s, or in no orbital, as between the atoms. Most metals' empty p shells aren't projected on, so their neighbours' counts and shares take in part of that weight.", "The remaining notes are on the crystal's structure and ground state.", "Without a U, the gap in r²SCAN+rVV10 of a compound with moments on an open d shell can be several times too narrow.", "r²SCAN+rVV10 can choose the wrong magnetic order, or give one to a crystal that really has none."], "values": {"filled_shells": {"Mn 3d": {"electrons_per_atom": 5.3, "centre_eV": -2.61, "lower_mark_eV": -3.9, "upper_mark_eV": -0.6}, "P 3p": {"electrons_per_atom": 2.9, "centre_eV": null, "lower_mark_eV": null, "upper_mark_eV": -2.8}, "S 3p": {"electrons_per_atom": 4.6, "centre_eV": -3.1, "lower_mark_eV": -6.4, "upper_mark_eV": -0.8}}, "shares_within_0.3_eV_of_the_valence_band_top_percent": {"S 3p": 61, "Mn 3d": 32, "P 3p": 2, "the rest": 4}, "shares_within_0.3_eV_of_the_conduction_band_bottom_percent": {"Mn 3d": 52, "S 3p": 17, "P 3p": 12, "the rest": 19}, "shares_of_the_highest_filled_state_percent": {"S 3p": 61, "Mn 3d": 29, "P 3p": 5, "the rest": 5}, "shares_of_the_lowest_empty_state_percent": {"Mn 3d": 45, "P 3p": 17, "S 3p": 16, "the rest": 22}}, "structure": {"cell": {"a": 6.029, "c": 6.502}, "sites": [["Mn", "2c", "1/3", "2/3", 0], ["P", "2e", 0, 0, 0.169], ["S", "6k", 0.3257, 0, 0.2486]], "relaxed_in": "r²SCAN+rVV10", "starting_structure": "a calculated one from the Open Quantum Materials Database"}, "ground_state": {"method": "r²SCAN+rVV10", "program": "our DFT code", "energy_above_hull_meV_per_atom": 0, "magnetic_order": "antiferromagnetic"}, "notes_on_the_results": {"notes": ["Part of P 3p lies far down, among the s bands, which pull its lower mark down to −13.7 eV, and can pull its centre too, which comes out at −7.70 eV, so neither is given as a value."]}, "run_times": {"this_property": ["Our DFT code, r²SCAN+rVV10 single point with density of states (20 atoms, 75 k-points, 605-point k-mesh for the density of states, spin-polarised): 25 s on 16 vCPUs (AMD EPYC)."]}}